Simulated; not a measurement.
{"molecule": "ScH3", "what": "The cross section and rate for the ionisation of scandium trihydride by electrons, with its polarisability, in the gas", "formula": "H3Sc", "about": "Each species is calculated as one molecule in vacuum, in its lowest form found. Molecules are chosen to fill series, and some have never been made.", "series": ["The ions of MH3, in the gas", "The ions of ScH2X, in the gas", "The ions of ScX3, in the gas", "The ions of ScCp₃₋ₙHₙ, in the gas", "The ions of ScHₙ, in the gas", "The ions of ScH₃₋ₙEtₙ, in the gas", "The ions of ScH₃₋ₙ(vinyl)ₙ, in the gas", "The ions of ScH₃₋ₙClₙ, in the gas", "The ions of ScH₃₋ₙ(NH2)ₙ, in the gas", "The ions of ScH₃₋ₙ(NHMe)ₙ, in the gas", "The ions of ScH₃₋ₙ(NMe2)ₙ, in the gas", "The ions of ScH₃₋ₙ(OH)ₙ, in the gas", "The ions of ScH₃₋ₙ(OMe)ₙ, in the gas", "The ions of ScH₃₋ₙ(OEt)ₙ, in the gas"], "method": {"structure": "The lowest form found of the neutral, a singlet, from starts that the learned potential OrbMol-v2 proposed. It was relaxed in ωB97X-D3(BJ), in PySCF.", "cross_section": "The binary-encounter-Bethe (BEB) model of Kim and Rudd (Phys. Rev. A 50, 3954), a formula with no fitted constant, on the binding and kinetic energies of Hartree–Fock orbitals from PySCF 2.15.1. Those are in def2-TZVP. The level with the largest share (99%) of the orbital that ωB97X-D3(BJ)'s ion lacks is moved to ωB97M-V's vertical ionisation energy, as is any that lies above that, and the others keep Hartree–Fock's energies, which are often too deep. The rates depend strongly on those levels, so they're rougher than the peak. It's the total over all the ions that a collision gives, but leaves out excitation followed by autoionisation. Orbitals of like energies are listed together. Atoms beyond Ne have that basis uncontracted, and SBKJC core potentials, after Huo and Kim (Chem. Phys. Lett. 319, 576). Ionisation from those cores is left out.", "on_G₀W₀'s_levels": "The same sum, on ωB97X-D3(BJ)'s orbitals in that basis, with their binding energies from PySCF's G₀W₀ (density-fitted, by analytic continuation), and with no level moved. Each estimates a band of the photoelectron spectrum, without spin–orbit coupling, though beyond about 20 eV a real band often breaks up into satellites. Levels that DFT puts deeper than 40 eV only keep DFT's energies, and are marked so. A level's make-up is Löwdin's, in the free atoms' orbitals.", "dipole_and_polarisability": "ωB97M-V without its VV10 term, in PySCF, with all electrons in x2c-TZVPPall and diffuse functions. The polarisability is the electronic part alone, from the dipole in small static fields."}, "checks_against_measurements": ["On 1 measured peak cross section of a transition metal's compound, BEB on Hartree–Fock's levels is off by 0.30 Å² (2.0%), but that is too few to judge. BEB on G₀W₀'s levels is off by 9.7%.", "The rates, and the cross sections away from the peak, aren't checked.", "On 23 measured first photoelectron bands of transition metals' compounds (mostly closed shells), G₀W₀ is off by a mean of 0.25 eV (2.6%) and at most 0.7 eV, which passes the limit of 5% that was set beforehand. Their deeper levels aren't checked.", "On 16 measured polarisabilities (of hydrides, halides, three metallocenes and OsO4), ωB97M-V is off by a mean of 0.31 Å³ (3.6%), which passes the limit of 6% that was set beforehand, as do its trends. It had no case like this one, so this counts as unchecked."], "vertical_ionisation_energy_eV": {"ωB97M-V": 10.1, "PBE0-D3(BJ)": 9.81, "r²SCAN-D4": 9.69, "B2GP-PLYP-D3(BJ)": 10.01, "CCSD(T)": 10.13}, "Hartree–Fock_orbitals_[binding_eV,kinetic_eV,electrons]": [[10.7, 20.2, 4, "moved to the ionisation energy"], [12.0, 13.7, 2], [45.3, 57.5, 6], [73.1, 32.7, 2]], "BEB_cross_section_Å²": {"12 eV": 0.638, "15 eV": 1.95, "20 eV": 3.55, "30 eV": 5.14, "50 eV": 5.86, "70 eV": 5.78, "100 eV": 5.36, "200 eV": 4.01, "500 eV": 2.27, "1000 eV": 1.36}, "its_peak": {"eV": 56, "Å²": 5.88}, "BEB_rate_coefficient_for_Maxwellian_electrons_m³_per_s": {"kT = 2 eV": {"value": 3.2e-16, "with_the_methods'_highest_and_lowest_ionisation_energies": [3.1e-16, 4e-16]}, "kT = 3 eV": {"value": 2.3e-15, "with_the_methods'_highest_and_lowest_ionisation_energies": [2.3e-15, 2.8e-15]}, "kT = 5 eV": {"value": 1.3e-14, "with_the_methods'_highest_and_lowest_ionisation_energies": [1.3e-14, 1.5e-14]}, "kT = 10 eV": {"value": 5.5e-14, "with_the_methods'_highest_and_lowest_ionisation_energies": [5.5e-14, 6e-14]}}, "on_G₀W₀'s_levels": {"G₀W₀_levels_[binding_eV,kinetic_eV,electrons,make-up]": [[10.2, 24.2, 4, "73% H 1s, 21% Sc 3d"], [11.3, 15.4, 2, "56% H 1s, 33% Sc 4s"], [39.7, 56.7, 4, "99% Sc 3p"], [40.1, 57.1, 2, "100% Sc 3p", "DFT's"], [62.7, 32.3, 2, "98% Sc 3s", "DFT's"]], "BEB_cross_section_Å²": {"12 eV": 0.648, "15 eV": 1.91, "20 eV": 3.46, "30 eV": 5.02, "50 eV": 5.82, "70 eV": 5.82, "100 eV": 5.45, "200 eV": 4.13, "500 eV": 2.36, "1000 eV": 1.42}, "its_peak": {"eV": 58, "Å²": 5.87}, "BEB_rate_coefficient_for_Maxwellian_electrons_m³_per_s": {"kT = 2 eV": 3.1e-16, "kT = 3 eV": 2.3e-15, "kT = 5 eV": 1.3e-14, "kT = 10 eV": 5.4e-14}, "agreement": "Its first level, at 10.16 eV, is 1% above ωB97M-V's vertical ionisation energy. Its peak is within 1% of that on Hartree–Fock's levels, and its rate at kT = 3 eV is 3% below theirs."}, "in_ωB97M-V": {"dipole_moment_D": 0.03, "mean_polarisability_Å³": 6.77}, "atoms_in_ωB97X-D3(BJ)_Å": "Sc 0.000 0.000 0.000; H 1.786 -0.205 0.273; H -0.843 -0.982 -1.278; H -0.945 1.179 1.012", "run_times": ["ωB97X-D3(BJ) relaxations of a neutral species, with its vibrations, and its single points in four functionals and with spin–orbit coupling, and its ions at that structure, its Hartree–Fock orbitals and its dipole in small fields, in PySCF (4 atoms): 66 s on 4 vCPUs (AMD EPYC).", "ωB97X-D3(BJ) single points of a neutral and its cation, with the neutral's Hartree–Fock orbitals and G0W0 levels, in PySCF (4 atoms): 19 s on 4 vCPUs (Intel Xeon)."]}